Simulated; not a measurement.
{"formula": "Bi4As3", "space_group": "R-3m", "property": "orbital make-up of the electronic states", "method": {"name": "r²SCAN+rVV10, with Löwdin's projections of the states", "program": "our DFT code", "known_error": "In our tests on 61 crystals, our DFT code and VASP agreed within 0.05 eV on a centre and 1 point on a share nine times in ten, but another choice of orbitals often changes a share by 10 to 60% of itself, and typically moves a centre by 0.1 eV, or by 0.3 for an early metal's d and 0.7 for a metal's p."}, "notes": ["Our DFT code projects the states on free atoms' orbitals, made orthogonal by Löwdin's method, and our own script averages over energy, so counts and shares are approximate.", "A shell's centre is the mean energy of the middle 80% of its filled states, over all its element's atoms, and its marks are the means around their 10% and 90% points. Its count includes its share of the bonds, so a formally empty shell has one too.", "Energies are from the Fermi level, and states are counted down to −17 eV. A shell may have gaps between its marks, so its centre is a mean and needn't be a level. Weight in a distant band can pull a mark far out, and the centre too.", "Densities of states are of both spins, and are converged to about 5%, except beside narrow peaks and in dips. Those at the Fermi level are averaged over about 0.1 eV, so beside a steep edge they take in its tail.", "The rest of the states lies in shells that aren't named, such as most elements' outer s, or in no orbital, as between the atoms.", "These states are calculated without spin–orbit coupling, which would split Bi 6p."], "values": {"filled_shells": {"Bi 6s": {"electrons_per_atom": 1.9, "centre_eV": -11.02, "lower_mark_eV": -13.3, "upper_mark_eV": -5.7}, "Bi 6p": {"electrons_per_atom": 2.8, "centre_eV": -3.28, "lower_mark_eV": -8.9, "upper_mark_eV": -0.6}, "As 4s": {"electrons_per_atom": 1.8, "centre_eV": -10.84, "lower_mark_eV": -13.4, "upper_mark_eV": -5.4}, "As 4p": {"electrons_per_atom": 3.5, "centre_eV": -3.22, "lower_mark_eV": -7.9, "upper_mark_eV": -1.2}}, "states_at_the_fermi_level_per_eV_per_atom": 0.48, "mean_states_per_eV_per_atom_in_ranges_from_the_fermi_level": {"−1.5 to 0 eV": 0.42, "−0.3 to 0 eV": 0.44, "0 to 0.3 eV": 0.53, "0 to 1.5 eV": 0.51}, "shares_at_the_fermi_level_percent": {"Bi 6p": 70, "As 4p": 17, "As 4s": 7, "Bi 6s": 3, "the rest": 3}, "states_at_the_fermi_level_per_eV_per_atom_of_its_element": {"Bi 6s": 0.026, "Bi 6p": 0.59, "As 4s": 0.077, "As 4p": 0.19}}, "structure": {"cell": {"a": 4.047, "c": 40.966}, "sites": [["Bi", "6c", 0, 0, 0.1341], ["Bi", "6c", 0, 0, 0.2891], ["As", "3a", 0, 0, 0], ["As", "6c", 0, 0, 0.4264]], "relaxed_in": "r²SCAN+rVV10", "starting_structure": "a calculated one from the Open Quantum Materials Database"}, "ground_state": {"method": "r²SCAN+rVV10", "program": "our DFT code", "energy_above_hull_meV_per_atom": 112, "magnetic_order": "none"}, "notes_on_the_results": {"notes": ["Within 1.5 eV of the Fermi level the density of states, per eV and atom and averaged over about 0.1 eV, is highest (0.57) at +1.45 eV. Within 1.5 eV of the Fermi level it is lowest (0.35) at −0.80 eV."]}, "run_times": {"this_property": ["Our DFT code, r²SCAN+rVV10 single point with density of states (7 atoms, 10×10×10 k-mesh, 19×19×19 k-mesh for the density of states): 81 s on 16 vCPUs (Intel Xeon)."]}}